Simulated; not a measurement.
{"material": "Ta₅B₆ on SiGe(110)", "family": "metallic compounds on silicon and germanium", "design": {"semiconductor": "SiGe", "face": "(110)", "contact": "Ta5B6"}, "name": "Ta₅B₆ on SiGe(110)", "semiconductor": "SiGe", "semiconductor_face": "(110)", "contact": "Ta5B6", "contact_structure": "relaxed from COD 1511648", "contact_space_group": "Cmmm", "spin": "none, so any magnetic order is left out", "terminating_element": null, "segregated_element": null, "method": "Periodic cells of alternating semiconductor and contact, each with two interfaces and its own orientation of the contact, which takes the strain. The learned potential PET-MAD chose each cell's endings and arrangement. Our DFT code then relaxed all but the semiconductor's middle in r²SCAN (PAW, 480 eV). A barrier joins r²SCAN's Fermi level to the bulk's HSE06 band edges through the electrostatic potential in that middle, with spin–orbit coupling in the valence edge. It and the interface energy are means of the cell's two interfaces. The interface energy is against the bulk semiconductor and the strained contact, whose strain energy is the learned potential's, at the chemical potentials given, which are in the middle of any range that is left free, and against the pure element for any added atoms. That with no reservoir has each cell at the potentials that favour it least, of those that the two crystals allow. A relaxation has settled once its forces are under 0.12 eV/Å and the next step promises under 0.03 eV, or once they are under 0.35 eV/Å and two steps have gained under 0.03 eV.", "check_against_measurements": {"summary": "This method failed its comparison with measurements on such contacts. Against published barriers of 12 compound contacts on Si and Ge, half of them sputtered nitrides and most with one reading, it was 0.30 eV off (root mean square). The difference between two contacts was 0.36 eV off, which is worse than the 0.26 eV of predicting none, and had the right sign in only 7 of 18 pairs that differ by 0.2 eV or more. Three of the nitrides, including the worst miss, had an amorphous layer at the interface, which the calculation lacks, but it fails without them too. SiGe and interface energies are unchecked. So these values are this method's, and aren't known to be a real contact's.", "properties": {}}, "notes": ["every interface is clean and at 0 K; the search lets the outer 3 to 4 Å of each crystal mix, which for a reactive metal can take up most or all of the contact, as that may be only 11 Å thick", "the search is short and can miss the lowest arrangement, and the barriers have no image lowering or band bending", "the k-mesh is shifted to leave out the zone's centre, so states at a band's very edge aren't sampled; a negative barrier means that the Fermi level lies in the band, and its size is rough", "VASP supplied the band edges' small steps from the k-mesh to the true extrema, and the spin–orbit shift", "SiGe is an ordered crystal, which stands for the alloy with equal parts"], "caution": "Some of these results are doubtful; see the notes after them.", "electron_barrier_eV": 0.65, "hole_barrier_eV": 0.38, "hse06_band_gap_eV": 1.03, "interface_energy_J_per_m2": 1.46, "interface_energy_with_no_reservoir_J_per_m2": 2.21, "values_are": "means over the cells", "cells_without_a_result": 0, "barrier_standard_error_eV": 0.12, "barrier_standard_error_is": "from these cells' scatter", "chemical_potentials_against_the_elements_eV": {"Si": 0.01, "Ge": 0.01, "Ta": -0.93, "B": -0.78}, "cells": [{"contact_face": "(010)", "contact_strains_percent": [3.3, 1.8], "area_angstrom2": 65.2, "formula": "B36Ge39Si40Ta36", "electron_barrier_eV": 0.78, "hole_barrier_eV": 0.26, "interface_energy_J_per_m2": 1.52, "rough_electron_barriers_at_the_semiconductors_upper_and_lower_faces_from_the_field_in_its_middle_eV": [0.6, 0.95], "k_mesh": [4, 4, 1], "largest_force_eV_per_angstrom": 0.077, "relaxation_settled": true, "thickest_mixed_layer_angstrom": 0.0, "contact_atoms": 72, "contact_atoms_over_3.6_angstrom_from_the_semiconductors": 42, "structure_from_the_learned_potential": {"lattice_angstrom": [[3.921, 5.545, 0.0], [-7.841, 5.545, 0.0], [3.227, 1.827, 38.606]], "species": ["Ta", "Ta", "Ta", "Ta", "Ta", "Ta", "B", "B", "B", "B", "B", "B", "B", "B", "B", "B", "B", "B", "Ta", "Ta", "Ta", "Ta", "Ta", "Ta", "Si", "Si", "Ge", "Ge", "Si", "Ge", "Ge", "Ge", "Si", "Si", "Ge", "Si", "Si", "Ge", "Si", "Si", "Ge", "Ge", "Si", "Si", "Si", "Ge", "Ge", "Ge", "Si", "Si", "Si", "Ge", "Ge", "Ge", "Si", "Si", "Si", "Ge", "Ge", "Ge", "Si", "Si", "Si", "Ge", "Ge", "Ge", "Si", "Si", "Si", "Ge", "Ge", "Ge", "Si", "Si", "Si", "Ge", "Ge", "Ge", "Si", "Si", "Si", "Ge", "Ge", "Ge", "Ge", "Ge", "Si", "Si", "Ge", "Si", "Si", "Ge", "Si", "Ge", "Si", "Ge", "Ge", "Si", "Ge", "Ge", "Si", "Si", "Si", "Ta", "Ta", "Ta", "Ta", "Ta", "Ta", "B", "B", "B", "B", "B", "B", "B", "B", "B", "B", "B", "B", "Ta", "Ta", "Ta", "Ta", "Ta", "Ta", "Ta", "Ta", "Ta", "Ta", "Ta", "Ta", "B", "B", "B", "B", "B", "B", "B", "B", "B", "B", "B", "B", "Ta", "Ta", "Ta", "Ta", "Ta", "Ta"], "cartesian_positions_angstrom": [[-5.869, 7.587, -16.244], [-3.909, 10.359, -16.243], [-1.292, 8.511, -16.217], [-0.64, 3.895, -16.215], [-3.253, 5.742, -16.213], [1.316, 6.655, -16.214], [-0.315, 1.57, -15.522], [-5.541, 5.284, -15.51], [-3.585, 8.058, -15.501], [1.643, 4.343, -15.485], [-2.931, 3.429, -15.485], [-0.967, 6.199, -15.469], [-4.888, 8.974, -14.545], [-1.626, 2.5, -14.541], [-4.228, 4.36, -14.537], [-2.275, 7.13, -14.526], [-6.847, 6.197, -14.524], [0.342, 5.275, -14.517], [2.643, 5.734, -13.732], [-4.571, 6.679, -13.728], [-2.587, 9.462, -13.724], [0.655, 2.917, -13.719], [0.022, 7.604, -13.694], [-1.955, 4.8, -13.693], [-2.313, 7.213, -12.345], [-1.592, 2.417, -12.315], [0.394, 5.111, -12.209], [-4.294, 4.435, -12.167], [-5.612, 8.047, -11.684], [-4.109, 9.882, -11.598], [-2.05, 6.804, -9.917], [-1.878, 1.618, -9.888], [0.101, 5.708, -9.868], [-3.984, 5.349, -9.862], [-5.849, 6.845, -9.669], [-0.038, 0.092, -9.662], [-2.007, 8.25, -7.938], [0.057, 4.23, -7.914], [-1.916, 2.853, -7.857], [-5.868, 8.325, -7.803], [-3.954, 4.083, -7.847], [-3.921, 9.702, -7.794], [-3.938, 5.52, -5.902], [-7.837, 5.548, -5.855], [0.019, 5.568, -5.905], [-1.975, 6.917, -5.917], [-5.88, 6.929, -5.86], [1.986, 6.961, -5.904], [-1.96, 8.317, -3.921], [-5.881, 8.317, -3.921], [-1.96, 2.772, -3.921], [-3.921, 4.158, -3.921], [-3.921, 9.703, -3.921], [0.0, 4.158, -3.921], [-3.921, 5.545, -1.96], [0.0, 0.0, -1.96], [0.0, 5.545, -1.96], [-1.96, 6.931, -1.96], [-5.881, 6.931, -1.96], [1.96, 6.931, -1.96], [-1.96, 8.317, 0.0], [-5.881, 8.317, 0.0], [-1.96, 2.772, 0.0], [-3.921, 4.158, 0.0], [-3.921, 9.703, 0.0], [0.0, 4.158, 0.0], [-3.921, 5.545, 1.96], [-7.841, 5.545, 1.96], [0.0, 5.545, 1.96], [-1.96, 6.931, 1.96], [-5.881, 6.931, 1.96], [1.96, 6.931, 1.96], [-1.96, 8.317, 3.921], [1.96, 2.772, 3.921], [-1.96, 2.772, 3.921], [-3.921, 4.158, 3.921], [-3.921, 9.703, 3.921], [0.0, 4.158, 3.921], [-3.942, 5.515, 5.902], [-7.841, 5.55, 5.852], [0.012, 5.565, 5.907], [-1.982, 6.914, 5.916], [-5.883, 6.925, 5.855], [1.979, 6.957, 5.906], [-3.925, 9.698, 7.784], [-3.964, 4.066, 7.839], [1.963, 2.794, 7.783], [-1.925, 2.838, 7.866], [0.039, 4.227, 7.918], [-2.018, 8.236, 7.944], [-0.052, 0.1, 9.65], [-5.835, 6.845, 9.632], [-3.978, 5.34, 9.841], [-1.913, 1.609, 9.903], [0.083, 5.681, 9.894], [-2.056, 6.796, 9.932], [-4.119, 9.832, 11.578], [-5.644, 7.97, 11.714], [-4.16, 4.311, 12.126], [0.334, 5.168, 12.269], [-1.742, 2.46, 12.34], [-2.338, 7.161, 12.4], [-6.913, 6.182, 12.509], [0.58, 2.939, 13.746], [-2.597, 9.408, 13.751], [-1.983, 4.798, 13.757], [-0.043, 7.565, 13.76], [-4.577, 6.633, 13.761], [2.563, 5.723, 13.775], [-4.929, 8.952, 14.555], [-1.676, 2.48, 14.587], [-4.272, 4.333, 14.591], [0.288, 5.264, 14.593], [-2.309, 7.094, 14.598], [-6.893, 6.174, 14.601], [1.598, 4.324, 15.539], [-2.972, 3.407, 15.54], [-1.009, 6.177, 15.551], [-3.62, 8.031, 15.551], [-5.573, 5.251, 15.56], [-0.367, 1.558, 15.566], [-5.909, 7.567, 16.272], [-3.949, 10.335, 16.274], [-0.687, 3.871, 16.279], [1.272, 6.639, 16.28], [-3.29, 5.714, 16.283], [-1.33, 8.485, 16.284], [-3.624, 8.028, 18.092], [-5.583, 5.256, 18.094], [1.605, 4.331, 18.092], [-0.357, 1.559, 18.094], [-1.008, 6.178, 18.098], [-2.968, 3.406, 18.098], [-1.336, 8.489, 18.802], [-3.296, 5.716, 18.803], [-3.951, 10.338, 18.8], [-5.912, 7.565, 18.799], [1.278, 6.64, 18.808], [-0.682, 3.868, 18.806], [-2.643, 9.413, 19.846], [-4.603, 6.641, 19.846], [2.584, 5.716, 19.855], [0.624, 2.944, 19.853], [-0.028, 7.564, 19.855], [-1.988, 4.792, 19.856], [-2.315, 7.103, 20.56], [-4.275, 4.33, 20.561], [-4.931, 8.951, 20.559], [-6.89, 6.179, 20.561], [0.299, 5.254, 20.566], [-1.662, 2.482, 20.569]]}, "structure_relaxed_in_r2scan": {"lattice_angstrom": [[3.921, 5.545, 0.0], [-7.841, 5.545, 0.0], [3.23, 1.831, 38.568]], "species": ["Ta", "Ta", "Ta", "Ta", "Ta", "Ta", "B", "B", "B", "B", "B", "B", "B", "B", "B", "B", "B", "B", "Ta", "Ta", "Ta", "Ta", "Ta", "Ta", "Si", "Si", "Ge", "Ge", "Si", "Ge", "Ge", "Ge", "Si", "Si", "Ge", "Si", "Si", "Ge", "Si", "Si", "Ge", "Ge", "Si", "Si", "Si", "Ge", "Ge", "Ge", "Si", "Si", "Si", "Ge", "Ge", "Ge", "Si", "Si", "Si", "Ge", "Ge", "Ge", "Si", "Si", "Si", "Ge", "Ge", "Ge", "Si", "Si", "Si", "Ge", "Ge", "Ge", "Si", "Si", "Si", "Ge", "Ge", "Ge", "Si", "Si", "Si", "Ge", "Ge", "Ge", "Ge", "Ge", "Si", "Si", "Ge", "Si", "Si", "Ge", "Si", "Ge", "Si", "Ge", "Ge", "Si", "Ge", "Ge", "Si", "Si", "Si", "Ta", "Ta", "Ta", "Ta", "Ta", "Ta", "B", "B", "B", "B", "B", "B", "B", "B", "B", "B", "B", "B", "Ta", "Ta", "Ta", "Ta", "Ta", "Ta", "Ta", "Ta", "Ta", "Ta", "Ta", "Ta", "B", "B", "B", "B", "B", "B", "B", "B", "B", "B", "B", "B", "Ta", "Ta", "Ta", "Ta", "Ta", "Ta"], "cartesian_positions_angstrom": [[-5.871, 7.576, -16.234], [-3.911, 10.348, -16.232], [-1.296, 8.497, -16.223], [-0.647, 3.879, -16.219], [-3.253, 5.732, -16.219], [1.312, 6.646, -16.218], [-0.32, 1.561, -15.52], [-5.544, 5.268, -15.5], [-3.589, 8.053, -15.486], [1.643, 4.327, -15.472], [-2.933, 3.416, -15.495], [-0.973, 6.189, -15.475], [-4.884, 8.96, -14.521], [-1.638, 2.498, -14.536], [-4.227, 4.338, -14.547], [-2.275, 7.115, -14.518], [-6.857, 6.193, -14.521], [0.331, 5.268, -14.524], [2.622, 5.754, -13.723], [-4.549, 6.656, -13.725], [-2.568, 9.434, -13.697], [0.614, 2.905, -13.7], [0.01, 7.596, -13.681], [-1.956, 4.785, -13.687], [-2.311, 7.172, -12.296], [-1.599, 2.398, -12.245], [0.441, 5.066, -12.135], [-4.368, 4.499, -12.078], [-5.585, 8.06, -11.701], [-4.127, 9.917, -11.625], [-2.043, 6.799, -9.885], [-1.894, 1.636, -9.846], [0.1, 5.712, -9.82], [-3.977, 5.358, -9.775], [-5.85, 6.867, -9.683], [-0.038, 0.101, -9.672], [-2.014, 8.258, -7.911], [0.06, 4.222, -7.887], [-1.916, 2.859, -7.82], [-5.865, 8.323, -7.806], [-3.96, 4.069, -7.798], [-3.926, 9.712, -7.808], [-3.946, 5.526, -5.884], [-7.832, 5.544, -5.859], [0.02, 5.572, -5.899], [-1.98, 6.914, -5.91], [-5.885, 6.936, -5.862], [1.991, 6.956, -5.892], [-1.96, 8.317, -3.921], [-5.881, 8.317, -3.921], [-1.96, 2.772, -3.921], [-3.921, 4.158, -3.921], [-3.921, 9.703, -3.921], [0.0, 4.158, -3.921], [-3.921, 5.545, -1.96], [0.0, 0.0, -1.96], [0.0, 5.545, -1.96], [-1.96, 6.931, -1.96], [-5.881, 6.931, -1.96], [1.96, 6.931, -1.96], [-1.96, 8.317, 0.0], [-5.881, 8.317, 0.0], [-1.96, 2.772, 0.0], [-3.921, 4.158, 0.0], [-3.921, 9.703, 0.0], [0.0, 4.158, 0.0], [-3.921, 5.545, 1.96], [-7.841, 5.545, 1.96], [0.0, 5.545, 1.96], [-1.96, 6.931, 1.96], [-5.881, 6.931, 1.96], [1.96, 6.931, 1.96], [-1.96, 8.317, 3.921], [1.96, 2.772, 3.921], [-1.96, 2.772, 3.921], [-3.921, 4.158, 3.921], [-3.921, 9.703, 3.921], [0.0, 4.158, 3.921], [-3.949, 5.517, 5.898], [-7.841, 5.552, 5.853], [0.015, 5.569, 5.907], [-1.985, 6.913, 5.916], [-5.886, 6.931, 5.858], [1.982, 6.962, 5.905], [-3.928, 9.704, 7.785], [-3.972, 4.06, 7.826], [1.966, 2.796, 7.784], [-1.922, 2.855, 7.85], [0.047, 4.232, 7.909], [-2.026, 8.244, 7.928], [-0.044, 0.112, 9.64], [-5.838, 6.849, 9.642], [-3.975, 5.335, 9.818], [-1.91, 1.626, 9.881], [0.082, 5.698, 9.861], [-2.061, 6.803, 9.914], [-4.127, 9.842, 11.577], [-5.637, 8.002, 11.72], [-4.168, 4.332, 12.116], [0.415, 5.108, 12.186], [-1.757, 2.457, 12.275], [-2.373, 7.169, 12.321], [-6.888, 6.182, 12.439], [0.569, 2.919, 13.696], [-2.575, 9.415, 13.694], [-1.964, 4.797, 13.725], [-0.056, 7.549, 13.718], [-4.579, 6.63, 13.716], [2.577, 5.729, 13.715], [-4.922, 8.946, 14.511], [-1.682, 2.474, 14.538], [-4.257, 4.324, 14.562], [0.287, 5.255, 14.564], [-2.31, 7.095, 14.554], [-6.89, 6.174, 14.549], [1.603, 4.319, 15.487], [-2.97, 3.399, 15.515], [-1.01, 6.173, 15.523], [-3.617, 8.029, 15.499], [-5.564, 5.241, 15.529], [-0.373, 1.556, 15.526], [-5.909, 7.562, 16.231], [-3.948, 10.331, 16.229], [-0.684, 3.861, 16.238], [1.278, 6.635, 16.239], [-3.288, 5.714, 16.241], [-1.334, 8.476, 16.244], [-3.621, 8.021, 18.053], [-5.583, 5.252, 18.053], [1.605, 4.323, 18.051], [-0.356, 1.548, 18.05], [-1.008, 6.172, 18.05], [-2.967, 3.399, 18.05], [-1.331, 8.481, 18.768], [-3.292, 5.709, 18.771], [-3.949, 10.332, 18.764], [-5.912, 7.56, 18.762], [1.278, 6.633, 18.769], [-0.683, 3.861, 18.768], [-2.641, 9.407, 19.812], [-4.599, 6.634, 19.812], [2.583, 5.711, 19.819], [0.624, 2.938, 19.814], [-0.028, 7.56, 19.82], [-1.989, 4.785, 19.822], [-2.316, 7.098, 20.525], [-4.277, 4.325, 20.528], [-4.932, 8.944, 20.522], [-6.888, 6.174, 20.526], [0.298, 5.248, 20.528], [-1.663, 2.474, 20.531]]}}, {"contact_face": "(010)", "contact_strains_percent": [-2.6, -4.0], "area_angstrom2": 87.0, "formula": "B54Ge53Si53Ta54", "electron_barrier_eV": 0.53, "hole_barrier_eV": 0.5, "interface_energy_J_per_m2": 1.41, "k_mesh": [4, 4, 1], "largest_force_eV_per_angstrom": 0.091, "relaxation_settled": true, "thickest_mixed_layer_angstrom": 0.0, "contact_atoms": 108, "contact_atoms_over_3.6_angstrom_from_the_semiconductors": 71, "structure_from_the_learned_potential": {"lattice_angstrom": [[7.841, 5.545, 0.0], [-7.841, 5.545, 0.0], [-4.353, 0.553, 39.044]], "species": ["Ta", "Ta", "Ta", "Ta", "Ta", "Ta", "Ta", "Ta", "Ta", "B", "B", "B", "B", "B", "B", "B", "B", "B", "B", "B", "B", "B", "B", "B", "B", "B", "B", "Ta", "Ta", "Ta", "Ta", "Ta", "Ta", "Ta", "Ta", "Ta", "Si", "Si", "Si", "Si", "Si", "Ge", "Ge", "Ge", "Ge", "Si", "Si", "Ge", "Ge", "Ge", "Si", "Si", "Ge", "Si", "Ge", "Si", "Ge", "Si", "Ge", "Si", "Ge", "Si", "Si", "Si", "Si", "Ge", "Ge", "Ge", "Ge", "Si", "Si", "Si", "Si", "Ge", "Ge", "Ge", "Ge", "Si", "Si", "Si", "Si", "Ge", "Ge", "Ge", "Ge", "Si", "Si", "Si", "Si", "Ge", "Ge", "Ge", "Ge", "Si", "Si", "Si", "Si", "Ge", "Ge", "Ge", "Ge", "Si", "Si", "Si", "Si", "Ge", "Ge", "Ge", "Ge", "Si", "Si", "Si", "Si", "Ge", "Ge", "Ge", "Ge", "Ge", "Si", "Ge", "Si", "Ge", "Si", "Ge", "Si", "Ge", "Si", "Si", "Si", "Ge", "Ge", "Ge", "Si", "Ge", "Ge", "Ge", "Ge", "Ge", "Si", "Si", "Si", "Si", "Ta", "Ta", "Ta", "Ta", "Ta", "Ta", "Ta", "Ta", "Ta", "B", "B", "B", "B", "B", "B", "B", "B", "B", "B", "B", "B", "B", "B", "B", "B", "B", "B", "Ta", "Ta", "Ta", "Ta", "Ta", "Ta", "Ta", "Ta", "Ta", "Ta", "Ta", "Ta", "Ta", "Ta", "Ta", "Ta", "Ta", "Ta", "B", "B", "B", "B", "B", "B", "B", "B", "B", "B", "B", "B", "B", "B", "B", "B", "B", "B", "Ta", "Ta", "Ta", "Ta", "Ta", "Ta", "Ta", "Ta", "Ta"], "cartesian_positions_angstrom": [[-1.166, 9.281, -16.358], [3.181, 8.679, -16.352], [4.93, 6.209, -16.353], [-6.393, 5.595, -16.349], [-2.039, 4.98, -16.348], [0.576, 6.821, -16.345], [-3.783, 7.439, -16.343], [-0.297, 2.515, -16.338], [2.316, 4.357, -16.336], [7.1, 5.892, -15.562], [-2.485, 2.82, -15.56], [4.505, 4.054, -15.554], [1.01, 8.979, -15.547], [2.763, 6.524, -15.55], [-1.597, 7.128, -15.541], [-4.224, 5.289, -15.536], [0.141, 4.66, -15.513], [1.878, 2.208, -15.51], [0.138, 10.205, -14.646], [-3.357, 4.056, -14.635], [-2.463, 8.365, -14.631], [-1.619, 1.576, -14.614], [3.644, 5.296, -14.612], [1.882, 7.753, -14.609], [-0.727, 5.896, -14.594], [-5.092, 6.517, -14.585], [1.007, 3.432, -14.555], [0.531, 1.254, -13.742], [1.49, 5.599, -13.738], [-1.216, 3.734, -13.721], [5.823, 4.954, -13.719], [3.229, 3.142, -13.72], [-2.903, 6.213, -13.716], [-0.29, 8.042, -13.704], [4.049, 7.47, -13.709], [-5.543, 4.368, -13.696], [-1.642, 1.621, -12.226], [-5.161, 6.607, -12.229], [3.684, 5.245, -12.194], [-0.645, 5.786, -12.204], [1.896, 7.753, -12.167], [0.993, 3.424, -11.954], [0.11, 10.152, -11.943], [-2.412, 8.229, -11.887], [-3.465, 4.257, -11.853], [3.856, 5.631, -9.852], [-0.111, 5.789, -9.862], [1.924, 7.065, -9.81], [5.943, 6.838, -9.813], [-5.753, 6.699, -9.807], [0.048, 10.988, -9.697], [-3.778, 5.375, -9.674], [-2.087, 7.084, -9.625], [1.974, 2.766, -7.984], [0.003, 4.183, -8.0], [-1.891, 2.722, -7.883], [3.862, 4.228, -7.881], [1.971, 8.323, -7.802], [0.012, 9.663, -7.745], [-2.028, 8.423, -7.718], [-3.852, 4.056, -7.736], [-3.923, 5.553, -5.868], [0.026, 0.023, -5.854], [0.001, 5.504, -5.939], [3.907, 5.562, -5.884], [1.944, 6.914, -5.87], [-1.958, 6.917, -5.86], [5.904, 6.922, -5.887], [-5.872, 6.976, -5.936], [-1.96, 8.317, -3.921], [1.96, 2.772, -3.921], [1.96, 8.317, -3.921], [-1.96, 2.772, -3.921], [-3.921, 4.158, -3.921], [0.0, 9.703, -3.921], [0.0, 4.158, -3.921], [3.921, 4.158, -3.921], [0.0, 0.0, -1.96], [3.921, 5.545, -1.96], [-3.921, 5.545, -1.96], [0.0, 5.545, -1.96], [-1.96, 6.931, -1.96], [-5.881, 6.931, -1.96], [1.96, 6.931, -1.96], [5.881, 6.931, -1.96], [1.96, 2.772, 0.0], [-1.96, 2.772, 0.0], [-1.96, 8.317, 0.0], [1.96, 8.317, 0.0], [0.0, 9.703, 0.0], [3.921, 4.158, 0.0], [-3.921, 4.158, 0.0], [0.0, 4.158, 0.0], [3.921, 5.545, 1.96], [0.0, 5.545, 1.96], [-7.841, 5.545, 1.96], [-3.921, 5.545, 1.96], [-5.881, 6.931, 1.96], [5.881, 6.931, 1.96], [-1.96, 6.931, 1.96], [1.96, 6.931, 1.96], [-1.96, 2.772, 3.921], [1.96, 8.317, 3.921], [1.96, 2.772, 3.921], [-1.96, 8.317, 3.921], [3.921, 4.158, 3.921], [0.0, 4.158, 3.921], [0.0, 9.703, 3.921], [-3.921, 4.158, 3.921], [0.014, 5.565, 5.858], [-3.94, 5.566, 5.87], [3.913, 5.547, 5.875], [-0.003, -0.042, 5.938], [5.879, 6.912, 5.86], [1.961, 6.967, 5.933], [-5.904, 6.918, 5.874], [-1.945, 6.928, 5.893], [3.973, 4.065, 7.759], [-2.027, 2.858, 7.728], [0.001, 4.119, 7.754], [1.957, 2.78, 7.81], [-3.988, 4.195, 7.834], [-1.9, 8.274, 7.894], [-0.004, 9.729, 7.997], [1.954, 8.297, 7.978], [5.741, 7.058, 9.64], [4.028, 5.378, 9.711], [0.034, 5.428, 9.72], [-3.988, 5.66, 9.728], [-1.897, 6.84, 9.822], [1.901, 1.519, 9.821], [2.047, 6.726, 9.847], [-0.122, 0.221, 9.882], [4.37, 4.206, 11.869], [-2.406, 2.652, 11.912], [1.029, 8.847, 11.91], [0.1, 4.568, 11.969], [-4.169, 5.114, 12.038], [1.896, 2.137, 12.216], [7.222, 5.713, 12.239], [-1.638, 7.112, 12.263], [2.696, 6.545, 12.282], [2.298, 4.305, 13.726], [-0.294, 2.439, 13.736], [-3.793, 7.391, 13.745], [4.95, 6.158, 13.746], [-1.208, 9.22, 13.754], [-2.029, 4.898, 13.758], [3.228, 8.626, 13.777], [0.536, 6.741, 13.781], [-6.345, 5.529, 13.784], [1.01, 8.916, 14.614], [2.752, 6.457, 14.622], [7.118, 5.837, 14.635], [1.882, 2.143, 14.644], [-1.619, 7.058, 14.651], [4.487, 3.99, 14.663], [-2.466, 2.761, 14.674], [0.135, 4.599, 14.682], [-4.2, 5.23, 14.691], [1.88, 7.689, 15.556], [0.142, 10.142, 15.557], [3.621, 5.226, 15.565], [1.01, 3.371, 15.581], [-1.595, 1.523, 15.581], [-2.483, 8.301, 15.59], [-5.078, 6.46, 15.595], [-0.74, 5.831, 15.598], [-3.335, 3.992, 15.605], [-0.297, 7.995, 16.379], [5.803, 4.916, 16.383], [0.577, 1.214, 16.383], [1.45, 5.53, 16.384], [4.061, 7.373, 16.385], [3.183, 3.071, 16.386], [-5.525, 4.292, 16.388], [-1.164, 3.674, 16.396], [-2.907, 6.148, 16.397], [3.626, 5.223, 18.26], [1.013, 3.373, 18.262], [-1.602, 1.524, 18.262], [1.882, 7.685, 18.258], [-0.728, 5.838, 18.259], [-3.344, 3.988, 18.262], [0.141, 10.15, 18.258], [-2.473, 8.304, 18.257], [-5.087, 6.453, 18.259], [5.804, 4.913, 19.04], [3.191, 3.065, 19.039], [0.577, 1.216, 19.04], [4.062, 7.378, 19.042], [1.448, 5.53, 19.042], [-1.166, 3.681, 19.042], [-5.522, 4.297, 19.042], [-0.295, 7.994, 19.041], [-2.908, 6.145, 19.041], [4.933, 6.146, 20.045], [2.319, 4.297, 20.046], [-0.294, 2.449, 20.046], [3.19, 8.609, 20.045], [0.577, 6.762, 20.046], [-2.036, 4.913, 20.046], [-6.393, 5.528, 20.044], [-1.166, 9.226, 20.044], [-3.779, 7.376, 20.044], [4.497, 3.988, 20.822], [1.884, 2.138, 20.824], [7.111, 5.838, 20.823], [2.755, 6.455, 20.827], [0.14, 4.604, 20.827], [-2.474, 2.758, 20.829], [1.012, 8.919, 20.826], [-1.603, 7.068, 20.827], [-4.214, 5.22, 20.828]]}, "structure_relaxed_in_r2scan": {"lattice_angstrom": [[7.841, 5.545, 0.0], [-7.841, 5.545, 0.0], [-4.284, 0.457, 39.044]], "species": ["Ta", "Ta", "Ta", "Ta", "Ta", "Ta", "Ta", "Ta", "Ta", "B", "B", "B", "B", "B", "B", "B", "B", "B", "B", "B", "B", "B", "B", "B", "B", "B", "B", "Ta", "Ta", "Ta", "Ta", "Ta", "Ta", "Ta", "Ta", "Ta", "Si", "Si", "Si", "Si", "Si", "Ge", "Ge", "Ge", "Ge", "Si", "Si", "Ge", "Ge", "Ge", "Si", "Si", "Ge", "Si", "Ge", "Si", "Ge", "Si", "Ge", "Si", "Ge", "Si", "Si", "Si", "Si", "Ge", "Ge", "Ge", "Ge", "Si", "Si", "Si", "Si", "Ge", "Ge", "Ge", "Ge", "Si", "Si", "Si", "Si", "Ge", "Ge", "Ge", "Ge", "Si", "Si", "Si", "Si", "Ge", "Ge", "Ge", "Ge", "Si", "Si", "Si", "Si", "Ge", "Ge", "Ge", "Ge", "Si", "Si", "Si", "Si", "Ge", "Ge", "Ge", "Ge", "Si", "Si", "Si", "Si", "Ge", "Ge", "Ge", "Ge", "Ge", "Si", "Ge", "Si", "Ge", "Si", "Ge", "Si", "Ge", "Si", "Si", "Si", "Ge", "Ge", "Ge", "Si", "Ge", "Ge", "Ge", "Ge", "Ge", "Si", "Si", "Si", "Si", "Ta", "Ta", "Ta", "Ta", "Ta", "Ta", "Ta", "Ta", "Ta", "B", "B", "B", "B", "B", "B", "B", "B", "B", "B", "B", "B", "B", "B", "B", "B", "B", "B", "Ta", "Ta", "Ta", "Ta", "Ta", "Ta", "Ta", "Ta", "Ta", "Ta", "Ta", "Ta", "Ta", "Ta", "Ta", "Ta", "Ta", "Ta", "B", "B", "B", "B", "B", "B", "B", "B", "B", "B", "B", "B", "B", "B", "B", "B", "B", "B", "Ta", "Ta", "Ta", "Ta", "Ta", "Ta", "Ta", "Ta", "Ta"], "cartesian_positions_angstrom": [[-1.194, 9.326, -16.351], [3.154, 8.714, -16.349], [4.899, 6.257, -16.358], [-6.424, 5.639, -16.363], [-2.067, 5.023, -16.337], [0.541, 6.866, -16.334], [-3.815, 7.481, -16.349], [-0.334, 2.559, -16.337], [2.286, 4.411, -16.338], [7.075, 5.941, -15.565], [-2.512, 2.865, -15.549], [4.468, 4.1, -15.561], [0.982, 9.026, -15.541], [2.724, 6.566, -15.55], [-1.636, 7.178, -15.516], [-4.252, 5.323, -15.541], [0.106, 4.706, -15.504], [1.851, 2.252, -15.542], [0.122, 10.269, -14.636], [-3.385, 4.092, -14.605], [-2.511, 8.414, -14.61], [-1.654, 1.62, -14.609], [3.614, 5.348, -14.613], [1.843, 7.793, -14.597], [-0.758, 5.948, -14.561], [-5.126, 6.552, -14.614], [0.982, 3.47, -14.566], [0.522, 1.312, -13.76], [1.451, 5.638, -13.71], [-1.237, 3.785, -13.665], [5.791, 5.008, -13.729], [3.184, 3.172, -13.726], [-2.971, 6.246, -13.714], [-0.328, 8.127, -13.69], [4.017, 7.5, -13.707], [-5.556, 4.409, -13.7], [-1.62, 1.687, -12.184], [-5.222, 6.706, -12.205], [3.6, 5.222, -12.172], [-0.764, 5.961, -12.226], [1.842, 7.82, -12.111], [0.574, 4.002, -11.551], [0.105, 10.155, -11.961], [-2.445, 8.236, -11.811], [-3.502, 4.289, -11.855], [3.869, 5.645, -9.85], [-0.032, 5.695, -9.793], [1.932, 7.083, -9.782], [5.956, 6.846, -9.811], [-5.738, 6.703, -9.799], [0.065, 10.988, -9.705], [-3.794, 5.34, -9.636], [-2.053, 6.974, -9.622], [1.991, 2.752, -7.956], [0.016, 4.166, -7.896], [-1.882, 2.714, -7.855], [3.881, 4.206, -7.899], [1.971, 8.325, -7.772], [0.012, 9.657, -7.757], [-2.004, 8.388, -7.748], [-3.849, 4.03, -7.709], [-3.912, 5.547, -5.863], [0.023, 0.011, -5.858], [0.006, 5.521, -5.895], [3.917, 5.544, -5.896], [1.958, 6.904, -5.858], [-1.957, 6.92, -5.859], [5.905, 6.907, -5.878], [-5.869, 6.954, -5.925], [-1.96, 8.317, -3.921], [1.96, 2.772, -3.921], [1.96, 8.317, -3.921], [-1.96, 2.772, -3.921], [-3.921, 4.158, -3.921], [0.0, 9.703, -3.921], [0.0, 4.158, -3.921], [3.921, 4.158, -3.921], [0.0, 0.0, -1.96], [3.921, 5.545, -1.96], [-3.921, 5.545, -1.96], [0.0, 5.545, -1.96], [-1.96, 6.931, -1.96], [-5.881, 6.931, -1.96], [1.96, 6.931, -1.96], [5.881, 6.931, -1.96], [1.96, 2.772, 0.0], [-1.96, 2.772, 0.0], [-1.96, 8.317, 0.0], [1.96, 8.317, 0.0], [0.0, 9.703, 0.0], [3.921, 4.158, 0.0], [-3.921, 4.158, 0.0], [0.0, 4.158, 0.0], [3.921, 5.545, 1.96], [0.0, 5.545, 1.96], [-7.841, 5.545, 1.96], [-3.921, 5.545, 1.96], [-5.881, 6.931, 1.96], [5.881, 6.931, 1.96], [-1.96, 6.931, 1.96], [1.96, 6.931, 1.96], [-1.96, 2.772, 3.921], [1.96, 8.317, 3.921], [1.96, 2.772, 3.921], [-1.96, 8.317, 3.921], [3.921, 4.158, 3.921], [0.0, 4.158, 3.921], [0.0, 9.703, 3.921], [-3.921, 4.158, 3.921], [-0.014, 5.582, 5.846], [-3.952, 5.585, 5.865], [3.893, 5.548, 5.868], [-0.036, 0.012, 5.91], [5.842, 6.931, 5.855], [1.937, 6.962, 5.879], [-5.912, 6.938, 5.882], [-1.972, 6.956, 5.91], [3.923, 4.135, 7.802], [-2.047, 2.898, 7.706], [-0.023, 4.132, 7.731], [1.938, 2.804, 7.822], [-4.018, 4.217, 7.823], [-1.956, 8.314, 7.912], [-0.085, 9.796, 7.948], [1.865, 8.396, 7.81], [5.741, 7.141, 9.635], [3.886, 5.639, 9.634], [-0.016, 5.428, 9.689], [-4.01, 5.656, 9.745], [-1.931, 6.858, 9.847], [1.873, 1.511, 9.826], [1.887, 6.876, 9.633], [-0.163, 0.223, 9.881], [4.192, 4.381, 11.669], [-2.35, 2.614, 11.934], [1.353, 8.396, 11.61], [0.129, 4.526, 11.956], [-4.202, 5.064, 12.061], [1.959, 2.089, 12.198], [7.241, 5.592, 12.238], [-1.617, 7.157, 12.26], [2.795, 6.408, 12.205], [2.344, 4.215, 13.705], [-0.25, 2.386, 13.756], [-3.752, 7.309, 13.816], [5.023, 6.092, 13.746], [-1.125, 9.16, 13.819], [-1.988, 4.851, 13.768], [3.266, 8.56, 13.718], [0.582, 6.684, 13.741], [-6.325, 5.47, 13.832], [1.05, 8.863, 14.633], [2.801, 6.392, 14.588], [7.171, 5.794, 14.679], [1.912, 2.072, 14.678], [-1.569, 6.99, 14.68], [4.55, 3.915, 14.638], [-2.425, 2.701, 14.664], [0.183, 4.541, 14.664], [-4.152, 5.174, 14.705], [1.928, 7.628, 15.542], [0.186, 10.09, 15.617], [3.671, 5.158, 15.538], [1.052, 3.315, 15.601], [-1.557, 1.47, 15.6], [-2.432, 8.239, 15.62], [-5.043, 6.396, 15.638], [-0.685, 5.772, 15.603], [-3.297, 3.928, 15.609], [-0.247, 7.924, 16.404], [5.844, 4.863, 16.405], [0.616, 1.166, 16.424], [1.499, 5.475, 16.381], [4.098, 7.314, 16.383], [3.226, 3.017, 16.401], [-5.473, 4.226, 16.404], [-1.124, 3.623, 16.406], [-2.858, 6.081, 16.428], [3.662, 5.169, 18.26], [1.052, 3.323, 18.269], [-1.564, 1.472, 18.266], [1.928, 7.627, 18.262], [-0.684, 5.78, 18.265], [-3.302, 3.93, 18.269], [0.184, 10.092, 18.26], [-2.431, 8.248, 18.259], [-5.046, 6.398, 18.26], [5.846, 4.858, 19.045], [3.228, 3.011, 19.046], [0.618, 1.162, 19.043], [4.102, 7.324, 19.053], [1.488, 5.475, 19.053], [-1.126, 3.627, 19.047], [-5.479, 4.244, 19.05], [-0.253, 7.94, 19.049], [-2.87, 6.091, 19.046], [4.97, 6.093, 20.056], [2.361, 4.246, 20.053], [-0.256, 2.397, 20.053], [3.227, 8.556, 20.054], [0.619, 6.709, 20.058], [-1.997, 4.86, 20.055], [-6.353, 5.474, 20.051], [-1.126, 9.172, 20.053], [-3.739, 7.324, 20.05], [4.537, 3.932, 20.83], [1.926, 2.087, 20.836], [7.153, 5.782, 20.835], [2.796, 6.402, 20.842], [0.18, 4.551, 20.844], [-2.436, 2.706, 20.841], [1.049, 8.866, 20.839], [-1.563, 7.017, 20.838], [-4.176, 5.171, 20.846]]}}], "notes_on_the_results": {"notes": ["at hole barriers under 0.13 eV the Fermi level is inside r²SCAN's own valence band, whose holes may hold the barrier up", "the search could add or remove atoms at the chemical potentials given, as if from a reservoir, and the interface energy includes what that gained; had the two crystals been their only source, with pure elements left over, the same cells would give 2.21 J/m², or less if those elements reacted in turn"]}, "run_times": ["structure search with the learned potential PET-MAD, 3 runs (151 to 216 atoms): 762 to 2,126 s each on 16 vCPUs (AMD EPYC, Intel Xeon).", "r²SCAN relaxation in our DFT code, 2 runs (151 to 214 atoms): 253 to 961 s each on 16 vCPUs (AMD EPYC, Intel Xeon).", "r²SCAN single point in our DFT code (151 atoms): 629 s on 16 vCPUs (AMD EPYC).", "r²SCAN single point in our DFT code (214 atoms): 196 s on 60 vCPUs (Intel Xeon)."]}